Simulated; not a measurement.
{"formula": "CsGeCl3", "space_group": "R3m", "property": "the gap and the moments in a hybrid functional", "method": {"name": "a hybrid functional, starting from the crystal as relaxed in r²SCAN+rVV10", "program": "dft", "settings": {"hybrid": "r2SCANh"}, "run_in": "r²SCANh", "as_run": ["The DFT code calculated the crystal as relaxed in r²SCAN+rVV10, with no atom moved, in r²SCANh, which has 10% exact exchange at every range, with the rest of exchange and correlation from r²SCAN."], "in_general": "Bands and any moments are made self-consistent in the hybrid from the ground state's magnetic order, with atoms held and without spin–orbit coupling. The less a crystal screens, the more exact exchange it needs. In our tests against 125 nonmagnetic solids' measured gaps, HSE06 was mostly nearer where PBE0 gave under 5 eV, which averaged 0.5 too wide. PBE0 was nearer above. Beyond 6.5 eV both fell short. The DFT code gives the levels and the moments, and our own scripts find the band edges among them."}, "notes": ["The DFT code calculated the crystal as relaxed in r²SCAN+rVV10, with no atom moved, in r²SCANh, which has 10% exact exchange at every range, with the rest of exchange and correlation from r²SCAN."], "structure": {"cell": {"a": 7.573, "c": 9.294}, "sites": [["Cs", "3a", 0, 0, 0], ["Ge", "3a", 0, 0, 0.4859], ["Cl", "9b", 0.1534, 0.8466, 0.3485]], "relaxed_in": "r²SCAN+rVV10", "starting_structure": "a calculated one from the Materials Project"}, "values": {"band_gap_by_r²SCANh_in_eV": 2.51}, "notes_on_the_results": {"notes": ["Band gap (r²SCANh): 2.51 eV, direct, at the zone-boundary point k = (0, 0, 1.5). r²SCAN+rVV10's own gap is 1.99 eV, and direct. Here k is in the reciprocal axes of the conventional cell."]}, "run_times": {"this_calculation": ["r²SCANh single point with band energies (5 atoms, 54 k-points, bands at 1 k-point): 9 s on 16 vCPUs (AMD EPYC)."]}}